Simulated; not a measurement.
{"formula": "YCuAl3", "space_group": "I4mm", "property": "plasma frequency and Fermi velocity", "method": {"name": "r²SCAN", "program": "Our DFT code and BoltzTraP2 26.3.1", "known_error": "In our tests on 28 metals, its plasma frequencies missed the measured ones by 13% in the median and were mostly too high, most of all in the magnets Fe and FeSn, at 1.7 and 2.6 times the measured."}, "notes": ["BoltzTraP2 interpolated the bands from 210 irreducible k-points. The sums over the Fermi surface are at 300 K, without spin–orbit coupling. The plasma frequency is Drude's, unscreened. All electrons are taken to have one mean free path λ, which isn't calculated. Correlations that make electrons heavier are left out."], "structure": {"cell": {"a": 4.116, "c": 10.662}, "sites": [["Y", "2a", 0, 0, 0], ["Cu", "2a", 0, 0, 0.3743], ["Al", "2a", 0, 0, 0.5934], ["Al", "4b", 0, 0.5, 0.2528]], "relaxed_in": "r²SCAN", "starting_structure": "a calculated one from the Alexandria database"}, "values": {"plasma_frequency_eV": 4.67, "rms_fermi_velocity_1e5_m_per_s": 7.79, "resistivity_times_mean_free_path_1e-16_ohm_m2": 18.9, "lowest_plasma_frequency_eV": 3.89, "highest_plasma_frequency_eV": 5.01, "resistivity_times_mean_free_path_along_best_axis_1e-16_ohm_m2": 17.6, "resistivity_times_mean_free_path_along_worst_axis_1e-16_ohm_m2": 22.3}, "ground_state": {"method": "r²SCAN", "program": "our DFT code", "energy_above_hull_meV_per_atom": 0, "magnetic_order": "none"}, "repeats": [{"of": "a sum over the Fermi surface", "report": ["Fermi surface at 300 K, on the structure that our DFT code relaxed, by BoltzTraP2 on VASP's bands in r²SCAN without spin–orbit coupling.", "The plasma frequency is 5.01 eV in the ab plane and 3.90 along c, with a root mean square of 4.67. The root-mean-square velocity is 7.79 × 10⁵ m/s. On its own k-mesh and at 300 K, this sum has 0.25 states per eV and atom at the Fermi level.", "With one mean free path for all electrons, the resistivity times that path is 17.5 × 10⁻¹⁶ Ω m² in the ab plane and 22.3 along c, with a harmonic mean of 18.9.", "Each run chooses its own uniform k-mesh, which here has 2,304 points, so part of any difference from another run may be the mesh's."], "run_times": {"this_calculation": ["BoltzTraP2, band interpolation and Boltzmann transport, 2 runs (5 atoms, 3 bands): 7 s (210 irreducible k-points) and 8 s (89 irreducible k-points) on 4 vCPUs (Intel Xeon)."]}}], "notes_on_the_results": {"notes": ["The plasma frequency is 5.01 eV in the ab plane and 3.89 along c, with a root mean square of 4.67. On their own k-mesh, these sums have 0.25 states per eV and atom at the Fermi level.", "The resistivity times λ is 17.6 × 10⁻¹⁶ Ω m² in the ab plane and 22.3 along c, with a harmonic mean of 18.9."]}, "run_times": {"this_property": ["Our DFT code, r²SCAN single point with band energies, 3 runs (5 atoms, 512 k-points): from 11 s (bands at 89 k-points) to 16 s (bands at 210 k-points) on 4 vCPUs (AMD EPYC), summing to 42 s.", "BoltzTraP2, band interpolation and Boltzmann transport, 2 runs (5 atoms, 3 bands): 8 s (210 irreducible k-points) and 9 s (89 irreducible k-points) on 4 vCPUs (Intel Xeon).", "Together these used 3.9 vCPU-minutes."]}}